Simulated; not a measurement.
{"reaction": "[Sb(OH)₄]⁻ + H₃PO₄ ⇌ [Sb(HPO₄)(OH)₂(H₂O)]⁻ + H₂O", "what": "Exchange of hydroxide, oxide or water for H₃PO₄, to give Sb(III) with 1 × phosphate, at a net charge of −1", "ligand": {"name": "phosphate", "as_a_neutral_molecule": "H₃PO₄", "SMILES_without_its_movable_protons,_and_with_its_donors_numbered": "[O-:1]P([O-:2])([O-:3])=[O:4]"}, "about": "An equilibrium in water at 25 °C and infinite dilution, of the sort that decides what wet etches, cleans and polishes dissolve and keep in solution. A complex here has one central atom, and is given in its lowest form found, with whatever number of bound waters that has. Ions and ligands are crossed to fill series, so many of these species would really precipitate, polymerise or react further, or form too slowly to be seen, and none of that is considered.", "series": ["Exchange of hydroxide, oxide or water for H₃PO₄, to give M(III) with 1 × phosphate, at a net charge of −1", "Exchange of hydroxide, oxide or water for L, with a charge of 0, to give Sb(III) with 1 × L, at a net charge of −1", "Exchange of hydroxide, oxide or water for H₃PO₄, to give Sb(III) with n × phosphate, at a net charge of −1", "Exchange of hydroxide, oxide or water for H₃PO₄, to give Sb(III) with 1 × phosphate, at a net charge of q"], "method": {"solvent": "There are two models of the water, both inside a continuum. The fuller one gives each solute 12 explicit outer waters, beyond any that are bound to its centre. The other has no outer waters. The continuum has no hydrogen bonds, and hydrates small or highly charged ions too weakly, so without outer waters a reaction that neutralises charge is often too favourable by many powers of ten.", "structures": "The learned potential OrbMol-v2, with a cheap continuum and corrections from DFT, searched the number of bound waters, the donors, the protons' places, the shape and the conformation. The lowest forms were then relaxed in B3LYP-D4 by PySCF, in C-PCM water with SMD's radii, with def2-SVP on H to F, def2-TZVP on heavier atoms (less the main groups' f functions), and diffuse functions on N, chalcogens and halogens. They were ranked by their free energy in ωB97M-V, the main method, less 8 kJ/mol for each bound water, which is our estimate of its gain from outer waters. The lowest was given outer waters, as were any close second and any likely form with one or two more bound waters, which may last only among outer ones. The lowest of those was then taken, by that method and the potential's vibrations, or by DFT's own where those were in doubt. It's used in every method. The model with no outer waters uses the form from which that cluster was begun, which needn't be its own lowest. Except under its clusters, a species is described below as it is with no outer waters.", "outer_waters": "The learned potential searched about 250 arrangements of the outer waters on that form, and B3LYP-D4 relaxed the whole of the likeliest cluster in which the solute keeps its protons and ligands. Its vibrations are from one-sided differences of DFT's forces, less the potential's estimate of their anharmonic error. A solute X has the chemical potential of X(H₂O)₁₂, less that of (H₂O)₁₂ at a twelfth of the liquid's concentration. One minimum so stands for the liquid's many arrangements. Bound waters may come off as it relaxes, which leaves more than 12 outer ones, and those further ones are subtracted at water's own chemical potential. The solute's conformation isn't searched again among the waters, so it may keep an inner hydrogen bond that they would really open. A free ligand, or an ion with only water's ligands, usually has the mean of two or three independent searches. Any CCSD(T) value with outer waters is ωB97M-V's, plus what CCSD(T) changes in the reaction without them, in which each proton is for this counted as H₃O⁺ less H₂O. There is none if a species has another form among the waters.", "free_energies": "All methods share the terms for nuclear motion: a rigid rotor with B3LYP-D4's unscaled harmonic vibrations, from differences of its forces, with Grimme's free-rotor entropy for modes under about 100 cm⁻¹. Small imaginary wavenumbers, which waters' nearly free turns often give, count as real. The terms include the spin's multiplicity and the symmetry number, which for a complex and its clusters is that of its donors on the nearest ideal polyhedron, halved if it's chiral and its ligand isn't. A linear complex has the whole molecule's, if that is larger. Other forms, conformers and orbital degeneracy aren't counted. Solutes are at 1 mol/L, and water is the pure liquid.", "energies": "Final energies are single points by PySCF, in the def2-TZVPD basis with density fitting, in SMD's continuum of water at 25 °C, with SMD18's radii for Br and I and at least 2 Å for each metal. Elements past Kr have def2's scalar-relativistic core potentials, and there is no other relativity, no spin–orbit coupling and no counterpoise correction. The second continuum is C-PCM, with 1.2 times the van der Waals radii (1.32 Å for H, and at least 2.4 Å for metals) and no surface tensions. The values in a vacuum are on the same structures. There most ions with two or more negative charges don't bind their last electrons, which only the basis holds in. CCSD(T) is a composite estimate of its basis limit in a vacuum, with ωB97M-V's solvation energy added: Hartree–Fock in quadruple zeta, MP2's correlation extrapolated from triple and quadruple zeta (both by PySCF), and Psi4's DLPNO-CCSD(T) less its local MP2 in triple zeta, with its normal cut-offs, but for a tight one on pairs and looser ones on triples. The bases are jun-cc-pV(n+d)Z for H, B to F and Al to Cl, cc-pwCVnZ for the d block, and aug-cc-pwCVnZ less its highest diffuse shell for the heavier p block, with core potentials from Cu on. The d block's outer cores and the heavier p block's d shells are correlated, and other cores are frozen. On 14 small reactions of ours, the local approximation was 0.014 eV (0.6% of their mean size) from canonical CCSD(T) on average, and at most 0.04 eV (3%), and bound every complex a little too weakly.", "water": "With outer waters, a water molecule's chemical potential is the step from (H₂O)₁₂ to (H₂O)₁₃, by the means of about 16 searches of each. Without them, it's that of one molecule in the continuum, at 55.34 mol/L.", "properties": "Charges, spins and Wiberg's bond orders are of ωB97M-V's orbitals in SMD, in intrinsic atomic orbitals that are built on the free atoms' Hartree–Fock orbitals. The frontier levels are that calculation's too, where the lowest empty one is often a diffuse state, and the dipole is about the centre of mass.", "tests": "Of 464 species that were searched again with twice the starts, 13 came out over 14 kJ/mol lower with outer waters, which is 2.5 powers of ten in a constant, and 13 as much higher. The largest fall was 25 kJ/mol. Of 925 searches of outer waters on ions that had several, 1 ended over 25 kJ/mol above their middle one, or the lower of two. Such a stray is left out, but wouldn't be noticed in a complex with a ligand, which nearly always has only one. In 189 reactions with no outer waters, ωB97M-V/def2-QZVPPD was 2.9 kJ/mol from the main method on average (4.2% of their free energies' mean size). In 189 reactions with no outer waters, ωB97M-V by Psi4 was 0.9 kJ/mol from the main method on average (1.3% of their free energies' mean size).", "runs": "The runs below include those on rival forms, whose warnings needn't apply to the forms that are used."}, "results": [{"model": "with 12 outer waters", "equation": "[Sb(OH)₄]⁻ + H₃PO₄ ⇌ [Sb(HPO₄)(OH)₂(H₂O)]⁻ + H₂O", "known_error": "We found too few measured constants of this sort to check it. As a rough guide, this is the check of our binding constants. Against 553 binding constants that were measured, or follow from measured constants, ωB97M-V's values with 12 outer waters were 2.5 powers of ten off on average (50% of their mean size), with a mean error of +1.8.", "scatter": "Independent searches of one solute's outer waters scatter by about 6 kJ/mol, which here is a standard deviation of about 1.3 in the value.", "log₁₀ K of exchange": {"ωB97M-V": 11.7, "PBE0-D3(BJ)": 9.1, "r²SCAN-D4": 8.2, "CCSD(T)": 12.6}, "agreement": "The 4 methods agree in sign, and span 4.4, or 38% of ωB97M-V's value. They share the structures and the model of the water, whose errors aren't in that spread."}, {"model": "with no outer waters", "equation": "[Sb(OH)₄]⁻ + H₃PO₄ ⇌ [Sb(HPO₄)(OH)₂(H₂O)]⁻ + H₂O", "known_error": "We found too few measured constants of this sort to check it. As a rough guide, this is the check of our binding constants. Against 553 binding constants that were measured, or follow from measured constants, ωB97M-V's values with no outer waters were 9.3 powers of ten off on average (185% of their mean size), with a mean error of +9.3.", "log₁₀ K of exchange": {"ωB97M-V": 14.6, "PBE0-D3(BJ)": 15.0, "r²SCAN-D4": 14.0, "LC-ωPBE-D3(BJ)": 15.4, "CCSD(T)": 15.5}, "agreement": "The 5 methods agree in sign, and span 1.5, or 10% of ωB97M-V's value. They share the structures and the model of the water, whose errors aren't in that spread.", "in_another_continuum": {"ωB97M-V in C-PCM": 12.9}}], "free_energy's_parts_kJ_per_mol": {"ωB97M-V energy in a vacuum": -32.7, "ωB97M-V SMD solvation": -77.8, "B3LYP-D4 nuclear motion, with spin and symmetry": 26.9, "total with no outer waters": -83.5, "ωB97M-V change to the model with outer waters": 16.7, "total with 12 outer waters": -66.8}, "species": [{"species": "[Sb(OH)₄]⁻", "spin": "singlet", "coordination_number": 4, "shape": "seesaw", "bonds_to_the_centre": [{"donor": "OH", "B3LYP-D4_lengths_Å": [2.046, 2.047, 2.145, 2.206], "ωB97M-V_bond_orders": [0.63, 0.63, 0.52, 0.46]}], "ωB97M-V_charges_e": {"Sb": 1.53, "OH, on average": -0.63}, "most_positive_proton": {"on": "O", "ωB97M-V_charge_e": 0.38, "B3LYP-D4_bond_length_Å": 0.971}, "ωB97M-V_levels_eV": {"highest filled": -8.727, "lowest empty": 1.057}, "ωB97M-V_dipole_D": 5.67, "ωB97M-V_SMD_solvation_energy_kJ_per_mol": -292.5, "CCSD_T1_diagnostic": 0.0166, "B3LYP-D4_zero_point_energy_kJ_per_mol": 130.6, "symmetry_number": 2, "searched": {"relaxations by the learned potential": 264, "constitutions ranked by DFT": 8, "forms that DFT began to relax": 7}, "other_forms": [{"form": "[SbO(OH)₂]⁻", "spin": "singlet", "shape": "trigonal pyramidal", "donors": {"OH": 2, "O": 1}, "free_energy_above_it_with_no_outer_waters_kJ_per_mol": {"ωB97M-V": 14.5, "PBE0-D3(BJ)": 12.0, "r²SCAN-D4": 15.4, "LC-ωPBE-D3(BJ)": 11.3}}], "its_clusters_with_outer_waters": [{"hydrogen_bonds_given_to_the_outer_waters": 3, "hydrogen_bonds_taken_from_them": 6, "ωB97M-V_charge_on_them_e": -0.43, "B3LYP-D4_bonds_to_the_centre_Å": {"OH": [2.039, 2.039, 2.157, 2.272]}, "ωB97M-V_chemical_potential_less_that_with_no_outer_waters_kJ_per_mol": -0.2}, {"hydrogen_bonds_given_to_the_outer_waters": 4, "hydrogen_bonds_taken_from_them": 6, "ωB97M-V_charge_on_them_e": -0.41, "B3LYP-D4_bonds_to_the_centre_Å": {"OH": [2.044, 2.045, 2.158, 2.257]}, "ωB97M-V_chemical_potential_less_that_with_no_outer_waters_kJ_per_mol": 1.3}, {"hydrogen_bonds_given_to_the_outer_waters": 4, "hydrogen_bonds_taken_from_them": 8, "ωB97M-V_charge_on_them_e": -0.54, "B3LYP-D4_bonds_to_the_centre_Å": {"OH": [2.044, 2.053, 2.189, 2.212]}, "ωB97M-V_chemical_potential_less_that_with_no_outer_waters_kJ_per_mol": -2.4}]}, {"species": "H₃PO₄", "spin": "singlet", "the_ligands'_movable_protons_are_on": {"phosphoryl O": 3}, "most_positive_proton": {"on": "O", "ωB97M-V_charge_e": 0.447, "B3LYP-D4_bond_length_Å": 0.974}, "ωB97M-V_most_negative_donor's_charge_e": -1.07, "ωB97M-V_levels_eV": {"highest filled": -11.411, "lowest empty": 0.732}, "ωB97M-V_dipole_D": 5.22, "ωB97M-V_SMD_solvation_energy_kJ_per_mol": -77.8, "CCSD_T1_diagnostic": 0.0125, "B3LYP-D4_zero_point_energy_kJ_per_mol": 125.3, "symmetry_number": 1, "searched": {"relaxations by the learned potential": 176, "constitutions ranked by DFT": 1, "forms that DFT began to relax": 5}, "its_clusters_with_outer_waters": [{"hydrogen_bonds_given_to_the_outer_waters": 3, "hydrogen_bonds_taken_from_them": 3, "ωB97M-V_charge_on_them_e": 0.23, "ωB97M-V_chemical_potential_less_that_with_no_outer_waters_kJ_per_mol": -22.8}, {"hydrogen_bonds_given_to_the_outer_waters": 3, "hydrogen_bonds_taken_from_them": 5, "ωB97M-V_charge_on_them_e": 0.2, "ωB97M-V_chemical_potential_less_that_with_no_outer_waters_kJ_per_mol": -31.6}, {"hydrogen_bonds_given_to_the_outer_waters": 3, "hydrogen_bonds_taken_from_them": 4, "ωB97M-V_charge_on_them_e": 0.23, "ωB97M-V_chemical_potential_less_that_with_no_outer_waters_kJ_per_mol": -32.0}]}, {"species": "[Sb(HPO₄)(OH)₂(H₂O)]⁻", "spin": "singlet", "coordination_number": 4, "shape": "seesaw", "opposite_each_other": ["H₂O and phosphoryl O of HPO₄"], "bonds_to_the_centre": [{"donor": "phosphoryl O of HPO₄", "B3LYP-D4_lengths_Å": [2.096], "ωB97M-V_bond_orders": [0.55]}, {"donor": "OH", "B3LYP-D4_lengths_Å": [1.996, 2.045], "ωB97M-V_bond_orders": [0.75, 0.65]}, {"donor": "H₂O", "B3LYP-D4_lengths_Å": [2.617], "ωB97M-V_bond_orders": [0.16]}], "ωB97M-V_charges_e": {"Sb": 1.62, "HPO₄": -1.63, "H₂O": 0.09, "OH, on average": -0.54}, "the_ligands'_movable_protons_are_on": {"phosphoryl O": 1}, "most_positive_proton": {"on": "O", "ωB97M-V_charge_e": 0.424, "B3LYP-D4_bond_length_Å": 0.971}, "ωB97M-V_levels_eV": {"highest filled": -9.867, "lowest empty": 0.856}, "ωB97M-V_dipole_D": 24.47, "ωB97M-V_SMD_solvation_energy_kJ_per_mol": -417.2, "CCSD_T1_diagnostic": 0.0158, "B3LYP-D4_zero_point_energy_kJ_per_mol": 203.7, "symmetry_number": 1, "searched": {"relaxations by the learned potential": 220, "constitutions ranked by DFT": 18, "forms that DFT began to relax": 9}, "other_forms": [{"form": "[Sb(H₂PO₄)(OH)₃]⁻", "spin": "singlet", "shape": "seesaw", "donors": {"phosphoryl O of H₂PO₄": 1, "OH": 3}, "the_ligands'_movable_protons_are_on": {"phosphoryl O": 2}, "free_energy_above_it_with_no_outer_waters_kJ_per_mol": {"ωB97M-V": -2.0, "PBE0-D3(BJ)": -3.7, "r²SCAN-D4": -4.0, "LC-ωPBE-D3(BJ)": -2.4}}, {"form": "[Sb(HPO₄)(OH)₂]⁻", "spin": "singlet", "shape": "trigonal pyramidal", "donors": {"phosphoryl O of HPO₄": 1, "OH": 2}, "the_ligands'_movable_protons_are_on": {"phosphoryl O": 1}, "free_energy_above_it_with_no_outer_waters_kJ_per_mol": {"ωB97M-V": -6.1, "PBE0-D3(BJ)": -5.1, "r²SCAN-D4": -2.2, "LC-ωPBE-D3(BJ)": -8.6}}], "B3LYP-D4_harmonic_wavenumbers_cm⁻¹": "43 66 78 101 148 157 177 202 219 234 252 263 357 375 397 424 487 495 514 544 569 656 688 799 858 873 1030 1127 1167 1247 1574 3274 3316 3748 3771 3828", "B3LYP-D4_atoms_Å": "Sb 0.000 0.000 0.000; O -0.838 0.779 -1.756; P -0.868 2.310 -2.178; O 0.702 2.665 -2.395; O -1.394 3.123 -1.012; O -1.544 2.489 -3.503; O 1.048 -0.344 2.373; O -0.880 1.437 1.070; O 1.638 1.184 -0.315; H 1.239 2.250 -1.670; H 1.561 0.440 2.629; H 1.695 -1.068 2.352; H -1.147 2.159 0.440; H 2.429 0.652 -0.504", "forms_compared_with_outer_waters": {"about": "Each is from its own search, and as DFT left it. Their free energies are by ωB97M-V and the learned potential's vibrations, and are unsure by about 10 kJ/mol. ", "forms": [{"form": "[Sb(HPO₄)(OH)₂(H₂O)]⁻", "spin": "singlet", "shape": "seesaw", "donors": {"phosphoryl O of HPO₄": 1, "H₂O": 1, "OH": 2}, "the_ligands'_movable_protons_are_on": {"phosphoryl O": 1}, "free_energy_kJ_per_mol": 0}, {"form": "[Sb(H₂PO₄)(OH)₃]⁻", "spin": "singlet", "shape": "seesaw", "donors": {"phosphoryl O of H₂PO₄": 1, "OH": 3}, "the_ligands'_movable_protons_are_on": {"phosphoryl O": 2}, "free_energy_kJ_per_mol": 9}]}, "its_clusters_with_outer_waters": [{"hydrogen_bonds_given_to_the_outer_waters": 3, "hydrogen_bonds_taken_from_them": 9, "ωB97M-V_charge_on_them_e": -0.39, "B3LYP-D4_bonds_to_the_centre_Å": {"phosphoryl O of HPO₄": [2.136], "OH": [2.014, 2.047], "H₂O": [2.494]}, "ωB97M-V_chemical_potential_less_that_with_no_outer_waters_kJ_per_mol": -21.6}], "the_first_cluster's_B3LYP-D4_atoms_Å": "Sb 0.000 0.000 0.000; O -0.826 1.280 -1.497; P -0.911 2.848 -1.473; O 0.612 3.350 -1.550; O -1.516 3.291 -0.151; O -1.599 3.364 -2.714; O 1.159 -0.770 2.070; O -1.085 1.016 1.358; O 1.586 1.291 -0.089; H 1.198 2.756 -1.018; H 0.977 -0.082 2.749; H 2.122 -0.667 1.877; H -1.347 1.888 0.971; H 2.400 0.897 0.313; O -4.111 3.938 0.278; H -4.096 4.700 0.876; H -3.158 3.693 0.153; O 2.635 0.619 -2.750; H 1.805 0.534 -3.271; H 2.322 0.897 -1.868; O -0.202 5.031 1.447; H -0.719 4.426 0.854; H -0.774 5.180 2.214; O -3.050 1.422 -4.123; H -2.574 2.109 -3.607; H -2.348 0.803 -4.374; O 0.339 1.491 3.606; H 0.911 2.160 3.159; H -0.342 1.317 2.910; O 2.414 0.603 5.241; H 1.580 0.768 4.749; H 2.552 -0.355 5.182; O 0.120 0.457 -4.027; H -0.286 0.646 -3.155; H 0.087 1.328 -4.483; O -4.067 4.628 -2.474; H -3.189 4.207 -2.611; H -4.234 4.469 -1.520; O 3.922 1.946 3.285; H 3.468 1.479 4.024; H 3.232 2.535 2.912; O 3.637 0.113 1.318; H 4.463 -0.278 0.998; H 3.878 0.758 2.038; O 1.786 3.214 1.976; H 1.655 2.603 1.218; H 1.124 3.934 1.838; O -0.145 3.072 -5.021; H -0.654 3.277 -4.198; H 0.678 3.575 -4.936"}], "run_times": ["a search by a learned potential (OrbMol-v2, with a cheap continuum), with single points by B3LYP-D4 in C-PCM water in PySCF, 3 runs (3 to 9 atoms): 18 to 67 s each on 8 vCPUs (AMD EPYC).", "relaxation of the likeliest forms by B3LYP-D4 in C-PCM water, in PySCF, 4 runs (3 to 12 atoms): 17 to 136 s each on 4 vCPUs (AMD EPYC).", "a search by a learned potential (OrbMol-v2, with a cheap continuum), with single points and forces by B3LYP-D4 in C-PCM water in PySCF (12 atoms): 98 s on 8 vCPUs (AMD EPYC).", "vibrations by B3LYP-D4 in C-PCM water, in PySCF, 4 runs (3 to 9 atoms): 5 to 127 s each on 4 vCPUs (AMD EPYC).", "def2-TZVPD single points in PySCF, in four functionals in SMD water, and in ωB97M-V also in C-PCM and a vacuum, 13 runs (3 to 14 atoms): 11 to 449 s each on 4 vCPUs (AMD EPYC, Intel Xeon).", "a search for forms with more bound waters by a learned potential (OrbMol-v2, with a cheap continuum), with single points by B3LYP-D4 in C-PCM water in PySCF, 2 runs (12 to 17 atoms): 28 to 41 s each on 8 vCPUs (AMD EPYC).", "a search of outer waters by a learned potential (OrbMol-v2, with a cheap continuum), 8 runs (44 to 50 atoms): 600 to 956 s each on 32 vCPUs (AMD EPYC).", "relaxation with outer waters by B3LYP-D4 in C-PCM water, in PySCF, 8 runs (44 to 50 atoms): 554 to 1,729 s each on 16 vCPUs (AMD EPYC, Intel Xeon).", "vibrations with outer waters by B3LYP-D4 in C-PCM water, in PySCF, 8 runs (44 to 50 atoms): 1,465 to 1,989 s each on 32 vCPUs (AMD EPYC, Intel Xeon).", "def2-TZVPD single points in PySCF, in three functionals in SMD water, 8 runs (44 to 50 atoms): 518 to 1,142 s each on 16 vCPUs (AMD EPYC, Intel Xeon).", "a search by a learned potential (OrbMol-v2, with a cheap continuum), with single points and forces by B3LYP-D4 in C-PCM water in PySCF (17 atoms): 256 s on 16 vCPUs (AMD EPYC).", "relaxation of the likeliest forms by B3LYP-D4 in C-PCM water, in PySCF (17 atoms): 654 s on 8 vCPUs (AMD EPYC).", "vibrations by B3LYP-D4 in C-PCM water, in PySCF, 3 runs (11 to 14 atoms): 131 to 197 s each on 16 vCPUs (AMD EPYC, Intel Xeon)."]}